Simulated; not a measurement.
{"formula": "Zr3Rh4P4", "space_group": "Immm", "property": "orbital make-up of the electronic states", "method": {"name": "r²SCAN, with Löwdin's projections of the states", "program": "our DFT code", "known_error": "In our tests on 61 crystals, our DFT code and VASP agreed within 0.05 eV on a centre and 1 point on a share nine times in ten, but another choice of orbitals often changes a share by 10 to 60% of itself, and typically moves a centre by 0.1 eV, or by 0.3 for an early metal's d and 0.7 for a metal's p."}, "notes": ["Our DFT code projects the states on free atoms' orbitals, made orthogonal by Löwdin's method, and our own script averages over energy, so counts and shares are approximate.", "A shell's centre is the mean energy of the middle 80% of its filled states, over all its element's atoms, and its marks are the means around their 10% and 90% points. Its count includes its share of the bonds, so a formally empty shell has one too.", "Energies are from the Fermi level, and states are counted down to −12 eV, or −17 for Zr 4d and P 3p. A shell may have gaps between its marks, so its centre is a mean and needn't be a level. Weight in a distant band can pull a mark far out, and the centre too.", "Densities of states are of both spins, and are converged to about 5%, except beside narrow peaks and in dips. Those at the Fermi level are averaged over about 0.1 eV, so beside a steep edge they take in its tail.", "The rest of the states lies in shells that aren't named, such as most elements' outer s, or in no orbital, as between the atoms. Most metals' empty p shells aren't projected on, so their neighbours' counts and shares take in part of that weight."], "structure": {"cell": {"a": 3.857, "b": 6.793, "c": 12.708}, "sites": [["Zr", "2a", 0, 0, 0], ["Zr", "4j", 0.5, 0, 0.3815], ["Rh", "8l", 0, 0.2953, 0.3252], ["P", "4h", 0, 0.2054, 0.5], ["P", "4i", 0, 0, 0.2165]], "relaxed_in": "r²SCAN", "starting_structure": "a calculated one from the Alexandria database"}, "values": {"filled_shells": {"Zr 4d": {"electrons_per_atom": 3.1, "centre_eV": -3.3, "lower_mark_eV": -8.3, "upper_mark_eV": -0.7}, "Rh 4d": {"electrons_per_atom": 8.2, "centre_eV": -3.63, "lower_mark_eV": -6.3, "upper_mark_eV": -1.4}, "P 3p": {"electrons_per_atom": 3.6, "centre_eV": -5.28, "lower_mark_eV": -7.2, "upper_mark_eV": -1.8}}, "states_at_the_fermi_level_per_eV_per_atom": 0.41, "mean_states_per_eV_per_atom_in_ranges_from_the_fermi_level": {"−1.5 to 0 eV": 0.45, "−0.3 to 0 eV": 0.37, "0 to 0.3 eV": 0.47, "0 to 1.5 eV": 0.53}, "shares_at_the_fermi_level_percent": {"Rh 4d": 40, "Zr 4d": 37, "P 3p": 16, "the rest": 7}, "states_at_the_fermi_level_per_eV_per_atom_of_its_element": {"Zr 4d": 0.56, "Rh 4d": 0.46, "P 3p": 0.18}}, "ground_state": {"method": "r²SCAN", "program": "our DFT code", "energy_above_hull_meV_per_atom": 93, "magnetic_order": "none"}, "notes_on_the_results": {"notes": ["Within 1.5 eV of the Fermi level the density of states, per eV and atom and averaged over about 0.1 eV, is highest (0.77) at +0.85 eV. It stays above half of that from −0.03 to +1.18 eV. Within 1.5 eV of the Fermi level it is lowest (0.35) at −0.15 eV."]}, "run_times": {"this_property": ["Our DFT code, r²SCAN single point with density of states (11 atoms, 10×10×10 k-mesh, 18×18×18 k-mesh for the density of states): 39 s on 16 vCPUs (AMD EPYC)."]}}